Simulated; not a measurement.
{"formula": "ZrRhCuSn", "space_group": "F-43m", "property": "orbital make-up of the electronic states", "method": {"name": "r²SCAN, with Löwdin's projections of the states", "program": "our DFT code", "known_error": "In our tests on 61 crystals, our DFT code and VASP agreed within 0.05 eV on a centre and 1 point on a share nine times in ten, but another choice of orbitals often changes a share by 10 to 60% of itself, and typically moves a centre by 0.1 eV, or by 0.3 for an early metal's d and 0.7 for a metal's p."}, "notes": ["Our DFT code projects the states on free atoms' orbitals, made orthogonal by Löwdin's method, and our own script averages over energy, so counts and shares are approximate.", "A shell's centre is the mean energy of the middle 80% of its filled states, over all its element's atoms, and its marks are the means around their 10% and 90% points. Its count includes its share of the bonds, so a formally empty shell has one too.", "Energies are from the Fermi level, and states are counted down to −12 eV, or −17 for Zr 4d, Sn 5s and Sn 5p. A shell may have gaps between its marks, so its centre is a mean and needn't be a level. Weight in a distant band can pull a mark far out, and the centre too.", "Densities of states are of both spins, and are converged to about 5%, except beside narrow peaks and in dips. Those at the Fermi level are averaged over about 0.1 eV, so beside a steep edge they take in its tail.", "The rest of the states lies in shells that aren't named, such as most elements' outer s, or in no orbital, as between the atoms. Most metals' empty p shells aren't projected on, so their neighbours' counts and shares take in part of that weight.", "These states are calculated without spin–orbit coupling, which would split Sn 5p."], "structure": {"cell": {"a": 6.445}, "sites": [["Zr", "4a", 0, 0, 0], ["Rh", "4c", 0.25, 0.25, 0.25], ["Cu", "4d", 0.75, 0.75, 0.75], ["Sn", "4b", 0.5, 0.5, 0.5]], "relaxed_in": "r²SCAN", "starting_structure": "a calculated one from the Open Quantum Materials Database"}, "values": {"filled_shells": {"Zr 4d": {"electrons_per_atom": 3.2, "centre_eV": -2.61, "lower_mark_eV": -5.8, "upper_mark_eV": -0.4}, "Rh 4d": {"electrons_per_atom": 8.4, "centre_eV": -2.75, "lower_mark_eV": -4.5, "upper_mark_eV": -1.2}, "Cu 3d": {"electrons_per_atom": 9.7, "centre_eV": -3.34, "lower_mark_eV": -4.2, "upper_mark_eV": -2.1}, "Sn 5s": {"electrons_per_atom": 1.3, "centre_eV": -8.61, "lower_mark_eV": -9.6, "upper_mark_eV": -4.0}, "Sn 5p": {"electrons_per_atom": 3.1, "centre_eV": -3.7, "lower_mark_eV": -5.8, "upper_mark_eV": -0.7}}, "states_at_the_fermi_level_per_eV_per_atom": 0.21, "mean_states_per_eV_per_atom_in_ranges_from_the_fermi_level": {"−1.5 to 0 eV": 0.64, "−0.3 to 0 eV": 0.46, "0 to 0.3 eV": 0.16, "0 to 1.5 eV": 0.33}, "shares_at_the_fermi_level_percent": {"Zr 4d": 44, "Rh 4d": 26, "Sn 5p": 11, "Cu 3d": 9, "Sn 5s": 1, "the rest": 9}, "states_at_the_fermi_level_per_eV_per_atom_of_its_element": {"Zr 4d": 0.36, "Rh 4d": 0.21, "Cu 3d": 0.077, "Sn 5s": 0.004, "Sn 5p": 0.092}}, "ground_state": {"method": "r²SCAN", "program": "our DFT code", "energy_above_hull_meV_per_atom": 58, "magnetic_order": "none"}, "notes_on_the_results": {"notes": ["Within 1.5 eV of the Fermi level the density of states, per eV and atom and averaged over about 0.1 eV, is highest (0.80) at −1.30 eV. It stays above half of that from −1.58 to −0.12 eV, which reaches beyond those 1.5 eV. Within 1.5 eV of the Fermi level it is lowest (0.15) at +0.10 eV."]}, "run_times": {"this_property": ["Our DFT code, r²SCAN single point with density of states (4 atoms, 10×10×10 k-mesh, 18×18×18 k-mesh for the density of states): 21 s on 4 vCPUs (AMD EPYC)."]}}